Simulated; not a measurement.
{"material": "amorphous SiO₂/largely crystalline HfO₂ with an oxide layer of 75% Ge and 25% Pa", "family": "dipole layers between amorphous silica and largely crystalline hafnia", "design": {"dopant": "Pa", "codopant": "Ge", "share": 75}, "added_cations_1e14_per_cm2": {"Ge": 5.44, "Pa": 1.81}, "method": "Learned potentials made this structure. NEP89 quenched the two films, and PET-MAD relaxed them, and then, with every mass set to 25 u, melted the middle of the stack at 5000 K, held it at 3200 K for 4.5 ps, cooled it to 1400 K in 9 ps and then to 100 K, and relaxed it. r²SCAN at 500 eV (PAW, Γ point, dipole correction) then relaxed it for up to 12 steps, towards 0.12 eV/Å. Atoms tagged 0 stayed where the potentials put them, and those tagged 2 moved as one body. The undoped stacks' and crystalline oxides' values were calculated beforehand in the DFT code, with the same PAW files. A threshold shift is the vacuum step of a blank, which is the same stack with a layer of HfO₂, less this stack's.", "check_against_measurements": "This method missed its check: for six elements, differences between mean shifts were 0.32 V off, where 0.25 was allowed and predicting no change gives 0.44. That supports a large change's direction, and not its size. The other quantities are unchecked. No measured shift was compared for Ge. No measured shift was compared for Pa.", "limits": "There is no silicon channel, gate metal or fixed charge, and the layer was put at the interface by hand. The potentials have no explicit long-range electrostatics. PET-MAD's energies favour large dipoles more than r²SCAN's do, so it probably exaggerates differences between layers. The slab's free faces can set its gap. The melt's height is fixed by an assumed volume for each oxide, which the added thickness mostly repeats.", "note": "This is one small glass. Its step scatters from glass to glass by 0.6 to 1.2 V, depending on the layer, so only the mean of many is a prediction. A state's shares are as the DFT code divides it among the atoms, and another division would give other shares.", "zero_of_the_shifts": "The blank only adds HfO₂ to HfO₂, which should shift nothing, yet its vacuum step lies 0.26 ± 0.05 V from that of the stack with no layer, for an unknown cause. So the zero of these shifts is unsure by about that much, and those from the blank were mostly more negative than the measured ones. This layer's mean shift is negative from the blank and positive from the stack with no layer, so the calculation doesn't show which way it moves a threshold.", "threshold_shift_of_all_cells_V": {"mean": -0.126, "standard_error": 0.066, "cells": 125, "mean_from_the_stack_with_no_layer": 0.135}, "r2SCAN": {"vacuum_step_hafnia_less_silica_eV": -0.214, "slab_gap_eV": 2.229, "highest_filled_state_shares": {"O": 0.96, "Si": 0.0, "Hf": 0.04, "Pa": 0.0, "Ge": 0.0}, "lowest_empty_state_shares": {"O": 0.11, "Si": 0.0, "Hf": 0.0, "Pa": 0.88, "Ge": 0.0}, "threshold_shift_V": -0.931, "largest_force_left_eV_per_angstrom": 0.12, "dopants": {"Ge": {"effective_coordination_number": 4.01, "oxygen_bond_angstrom": 1.773, "share_of_its_oxygens_on_Si": 0.29, "share_of_its_oxygens_on_Hf": 0.67}, "Pa": {"effective_coordination_number": 4.45, "oxygen_bond_angstrom": 2.138, "share_of_its_oxygens_on_Si": 0.27, "share_of_its_oxygens_on_Hf": 0.64}}, "Si_O_Si_bridges": 42, "oxygens_on_one_Si": 12, "O_O_bonds": 0}, "structure_from_the_learned_potentials": {"cell_angstrom": [10.5, 10.5, 29.0], "elements": "O O O O O O O O O Si O O Si Si O Si Si Si O O O O O O O Si O O O O O Si O O O O O O O O O O Si Si Si O Si O O O Si O O O Si Si O O Si Si Si O Si O Si Si O O Si O Si Si O Hf O O Hf Hf Hf O O Hf Hf O O O O Hf O O O O Hf Hf Hf Hf Hf O O O O Hf Hf O O O Hf O Hf O O O Hf Hf O O Hf O O Hf O Hf O O O Hf Hf O O O O O O Hf O O O O O O O O O O O O O O O Pa Ge Ge Ge O O O O O O Ge O O O O Ge O Ge O Pa", "tags": "0110111011010100010100100010011100100001110011011111110100010000010011112111221212211112112211111122211222221222112122222212122111112212221211111111111111111111111111111", "positions_angstrom": [[2.528, 2.356, 7.641], [4.476, 9.178, 10.019], [9.139, 10.434, 10.601], [9.384, 2.866, 5.368], [2.988, 9.777, 12.496], [2.252, 2.864, 12.026], [8.766, 0.213, 13.401], [5.701, 1.542, 8.026], [4.153, 1.7, 13.224], [1.671, 7.728, 9.795], [9.777, 0.232, 5.638], [0.796, 6.426, 10.179], [1.121, 2.605, 8.415], [9.71, 10.382, 12.123], [4.651, 5.591, 5.098], [5.046, 5.304, 8.253], [5.757, 1.38, 6.414], [9.756, 9.3, 9.613], [10.267, 6.33, 7.454], [5.704, 3.376, 12.402], [6.161, 8.542, 7.756], [0.676, 4.146, 8.258], [2.737, 7.664, 10.975], [8.3, 8.687, 6.086], [2.06, 7.514, 8.239], [2.782, 2.344, 6.022], [4.944, 1.722, 10.521], [6.246, 7.569, 5.313], [6.214, 5.723, 7.221], [9.143, 7.859, 10.044], [0.866, 9.143, 9.819], [9.746, 6.47, 10.554], [2.756, 3.814, 5.335], [6.211, 10.37, 5.939], [7.218, 3.008, 10.222], [10.495, 1.789, 7.574], [9.468, 9.701, 8.092], [2.093, 6.323, 5.929], [4.251, 1.66, 5.8], [4.95, 7.941, 12.348], [1.184, 1.949, 9.86], [6.689, 8.066, 10.406], [6.706, 8.83, 6.259], [8.045, 3.649, 5.955], [5.823, 2.502, 9.394], [1.958, 1.515, 14.327], [3.29, 5.213, 5.917], [8.676, 6.372, 14.99], [10.444, 3.685, 11.36], [4.872, 6.664, 9.138], [3.808, 8.738, 11.5], [5.261, 3.999, 9.141], [7.357, 8.336, 13.077], [9.638, 6.063, 12.147], [1.117, 7.121, 6.968], [2.861, 2.592, 13.482], [1.428, 1.684, 5.374], [7.371, 4.934, 5.126], [9.78, 4.975, 8.22], [0.887, 2.386, 11.357], [6.162, 5.963, 5.616], [6.855, 2.518, 5.978], [9.676, 9.382, 6.522], [8.59, 4.231, 7.395], [10.389, 1.69, 5.942], [5.554, 8.158, 9.248], [3.717, 4.89, 7.447], [0.492, 8.458, 6.276], [6.5, 7.53, 11.939], [9.065, 5.304, 9.647], [5.312, 1.815, 12.111], [9.836, 4.495, 12.626], [3.517, 9.054, 23.902], [1.663, 5.218, 15.154], [4.8, 3.23, 19.438], [5.34, 0.495, 15.407], [1.768, 2.653, 23.471], [1.769, 7.902, 23.469], [8.884, 6.702, 19.668], [7.02, 6.613, 23.838], [3.574, 0.317, 20.24], [3.517, 5.238, 22.371], [5.268, 7.902, 23.47], [0.521, 9.937, 14.526], [0.328, 1.514, 16.635], [1.816, 9.891, 18.177], [7.117, 5.347, 20.082], [0.022, 10.489, 22.37], [0.008, 0.327, 20.197], [7.752, 7.883, 18.439], [0.016, 3.804, 23.895], [5.267, 9.369, 22.082], [6.219, 2.18, 16.287], [3.928, 10.439, 16.941], [7.874, 5.139, 16.318], [1.807, 0.981, 19.546], [3.189, 3.623, 18.165], [6.878, 3.706, 17.634], [0.019, 6.614, 23.838], [3.519, 1.364, 23.844], [1.769, 4.118, 22.08], [10.498, 4.158, 18.516], [6.892, 10.235, 14.182], [8.77, 9.373, 22.078], [1.77, 1.391, 21.89], [8.771, 6.644, 21.883], [8.768, 2.651, 23.464], [0.019, 9.056, 23.895], [5.394, 1.169, 19.827], [7.015, 3.802, 23.891], [5.265, 1.39, 21.884], [7.019, 1.363, 23.835], [8.677, 1.089, 19.713], [3.964, 6.993, 17.356], [5.268, 6.641, 21.886], [9.079, 5.574, 17.902], [5.266, 2.652, 23.465], [8.768, 4.121, 22.076], [8.774, 1.393, 21.882], [0.018, 5.238, 22.369], [1.771, 6.64, 21.886], [7.018, 10.486, 22.369], [9.383, 2.682, 18.833], [3.518, 3.805, 23.897], [10.316, 5.248, 20.151], [7.017, 5.238, 22.369], [3.518, 10.487, 22.375], [7.773, 9.05, 15.666], [8.528, 0.152, 17.941], [3.585, 6.014, 15.501], [1.629, 3.059, 19.342], [0.936, 6.92, 14.521], [1.771, 9.366, 22.078], [8.77, 7.904, 23.466], [6.953, 10.5, 20.256], [3.518, 6.613, 23.841], [0.018, 1.363, 23.841], [5.266, 4.119, 22.075], [7.07, 2.464, 20.078], [7.019, 9.054, 23.895], [3.074, 1.54, 17.907], [3.039, 3.995, 14.235], [10.236, 8.868, 12.357], [8.357, 3.85, 12.794], [9.104, 3.608, 15.958], [10.038, 8.558, 16.751], [5.84, 6.054, 16.557], [6.271, 0.608, 12.513], [4.377, 3.38, 16.462], [9.691, 8.069, 14.336], [4.933, 4.834, 15.581], [0.87, 8.436, 17.968], [2.198, 10.199, 14.06], [1.497, 4.389, 16.979], [3.091, 9.55, 15.374], [10.418, 7.925, 19.33], [7.726, 1.357, 15.284], [0.272, 4.212, 13.923], [5.643, 1.031, 17.828], [7.043, 4.15, 11.643], [0.261, 1.152, 12.222], [6.744, 5.894, 11.814], [4.542, 8.811, 17.803], [1.978, 7.266, 17.299], [8.375, 9.056, 17.338], [6.391, 4.009, 15.032], [6.483, 3.92, 19.335], [3.769, 5.505, 18.578], [9.919, 1.835, 15.078]]}, "structure_after_r2SCAN": {"cell_angstrom": [10.5, 10.5, 29.0], "elements": "O O O O O O O O O Si O O Si Si O Si Si Si O O O O O O O Si O O O O O Si O O O O O O O O O O Si Si Si O Si O O O Si O O O Si Si O O Si Si Si O Si O Si Si O O Si O Si Si O Hf O O Hf Hf Hf O O Hf Hf O O O O Hf O O O O Hf Hf Hf Hf Hf O O O O Hf Hf O O O Hf O Hf O O O Hf Hf O O Hf O O Hf O Hf O O O Hf Hf O O O O O O Hf O O O O O O O O O O O O O O O Pa Ge Ge Ge O O O O O O Ge O O O O Ge O Ge O Pa", "tags": "0110111011010100010100100010011100100001110011011111110100010000010011112111221212211112112211111122211222221222112122222212122111112212221211111111111111111111111111111", "positions_angstrom": [[2.528, 2.356, 7.641], [4.571, 9.161, 10.021], [9.259, 10.366, 10.631], [9.384, 2.866, 5.368], [3.123, 9.726, 12.443], [2.47, 2.659, 12.02], [8.974, -0.041, 13.39], [5.701, 1.542, 8.026], [4.426, 1.567, 13.238], [1.734, 7.704, 9.803], [9.777, 0.232, 5.638], [0.882, 6.388, 10.184], [1.121, 2.605, 8.415], [9.928, 10.262, 12.107], [4.651, 5.591, 5.098], [5.046, 5.304, 8.253], [5.757, 1.38, 6.414], [9.825, 9.262, 9.593], [10.267, 6.33, 7.454], [5.932, 3.266, 12.33], [6.161, 8.542, 7.756], [0.676, 4.146, 8.258], [2.83, 7.623, 10.953], [8.3, 8.687, 6.086], [2.06, 7.514, 8.239], [2.782, 2.344, 6.022], [5.103, 1.645, 10.52], [6.246, 7.569, 5.313], [6.214, 5.723, 7.221], [9.236, 7.811, 10.043], [0.935, 9.125, 9.789], [9.84, 6.426, 10.572], [2.756, 3.814, 5.335], [6.211, 10.37, 5.939], [7.34, 2.976, 10.078], [10.495, 1.789, 7.574], [9.468, 9.701, 8.092], [2.093, 6.323, 5.929], [4.251, 1.66, 5.8], [5.09, 7.855, 12.287], [1.239, 1.91, 9.84], [6.776, 7.961, 10.309], [6.706, 8.83, 6.259], [8.045, 3.649, 5.955], [5.882, 2.494, 9.374], [2.191, 1.314, 14.328], [3.29, 5.213, 5.917], [8.883, 5.999, 14.886], [10.702, 3.675, 11.372], [4.851, 6.661, 9.125], [3.925, 8.672, 11.476], [5.289, 3.99, 9.137], [7.562, 8.106, 12.928], [9.781, 6.01, 12.171], [1.117, 7.121, 6.968], [3.087, 2.388, 13.475], [1.428, 1.684, 5.374], [7.371, 4.934, 5.126], [9.78, 4.975, 8.22], [1.057, 2.316, 11.366], [6.162, 5.963, 5.616], [6.855, 2.518, 5.978], [9.676, 9.382, 6.522], [8.59, 4.231, 7.395], [10.389, 1.69, 5.942], [5.589, 8.124, 9.225], [3.717, 4.89, 7.447], [0.492, 8.458, 6.276], [6.61, 7.382, 11.821], [9.123, 5.268, 9.682], [5.552, 1.697, 12.089], [10.054, 4.422, 12.662], [3.802, 8.359, 23.696], [1.932, 5.15, 15.204], [5.051, 2.629, 19.228], [5.512, 0.026, 15.224], [2.053, 1.958, 23.266], [2.054, 7.207, 23.263], [9.223, 6.031, 19.474], [7.305, 5.918, 23.632], [3.837, -0.332, 20.02], [3.802, 4.543, 22.165], [5.553, 7.206, 23.264], [0.681, 9.804, 14.566], [0.599, 1.485, 16.818], [2.112, 9.284, 17.952], [7.414, 4.716, 19.897], [0.307, 9.794, 22.165], [0.284, -0.301, 19.979], [8.06, 7.235, 18.154], [0.301, 3.109, 23.689], [5.552, 8.674, 21.876], [6.334, 1.736, 16.161], [4.154, 9.894, 16.827], [8.053, 4.709, 16.174], [2.072, 0.392, 19.379], [3.398, 3.1, 18.035], [7.134, 3.148, 17.47], [0.304, 5.919, 23.632], [3.804, 0.669, 23.638], [2.054, 3.423, 21.874], [10.72, 3.437, 18.238], [7.076, 9.932, 14.062], [9.055, 8.678, 21.872], [2.055, 0.696, 21.684], [9.056, 5.948, 21.678], [9.053, 1.956, 23.258], [0.304, 8.361, 23.69], [5.657, 0.531, 19.643], [7.3, 3.107, 23.685], [5.55, 0.694, 21.678], [7.304, 0.668, 23.629], [8.939, 0.473, 19.556], [4.346, 6.425, 17.295], [5.553, 5.946, 21.68], [9.355, 4.947, 17.697], [5.551, 1.957, 23.259], [9.052, 3.426, 21.871], [9.059, 0.698, 21.676], [0.303, 4.542, 22.164], [2.056, 5.945, 21.68], [7.303, 9.791, 22.163], [9.452, 2.152, 18.762], [3.803, 3.11, 23.691], [10.595, 4.59, 19.904], [7.302, 4.543, 22.163], [3.803, 9.792, 22.169], [8.058, 8.647, 15.471], [8.895, -0.402, 17.716], [3.924, 5.754, 15.345], [1.851, 2.459, 19.184], [1.107, 6.78, 14.368], [2.056, 8.671, 21.872], [9.054, 7.209, 23.26], [7.23, 9.852, 20.024], [3.803, 5.918, 23.635], [0.304, 0.668, 23.635], [5.551, 3.424, 21.869], [7.281, 1.822, 19.948], [7.304, 8.359, 23.689], [3.318, 1.001, 17.736], [3.332, 3.807, 14.21], [10.523, 8.77, 12.317], [8.562, 3.778, 12.691], [9.279, 3.155, 15.719], [10.321, 8.027, 16.518], [6.053, 5.485, 16.463], [6.538, 0.495, 12.455], [4.556, 2.944, 16.318], [9.827, 7.724, 14.153], [5.06, 4.351, 15.316], [1.167, 7.832, 17.706], [2.352, 10.009, 14.036], [1.789, 3.974, 16.834], [3.252, 9.174, 15.215], [10.745, 7.275, 19.065], [7.913, 0.937, 15.28], [0.536, 4.174, 13.913], [5.881, 0.464, 17.635], [7.251, 4.044, 11.544], [0.394, 1.096, 12.228], [6.86, 5.768, 11.682], [4.826, 8.267, 17.649], [2.258, 6.667, 16.931], [8.664, 8.493, 17.152], [6.576, 3.552, 14.878], [6.745, 3.288, 19.181], [3.979, 4.969, 18.511], [10.109, 1.328, 15.207]]}, "run_times": ["melt and quench of 2 cells with the learned potential PET-MAD, 64 runs (169 atoms): 3,075 to 6,263 s each on 4 vCPUs (AMD EPYC, Intel Xeon).", "r²SCAN relaxation, 128 runs (169 atoms): 196 to 2,552 s each on 16 vCPUs (AMD EPYC, Intel Xeon).", "HSE06 single point, 4 runs (169 atoms): 433 to 587 s each on 16 vCPUs (AMD EPYC)."]}